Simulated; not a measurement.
{"formula": "Cs2RbAg2F7", "space_group": "I4/mmm", "property": "plasma frequency and Fermi velocity", "method": {"name": "r²SCAN", "program": "The DFT code and BoltzTraP2 26.3.1", "known_error": "In our tests on 28 metals, its plasma frequencies missed the measured ones by 13% in the median and were mostly too high, most of all in the magnets Fe and FeSn, at 1.7 and 2.6 times the measured."}, "notes": ["BoltzTraP2 interpolated the bands from 244 irreducible k-points. The sums over the Fermi surface are at 300 K, without spin–orbit coupling. The plasma frequency is Drude's, unscreened. All electrons are taken to have one mean free path λ, which isn't calculated. Correlations that make electrons heavier are left out.", "These are the figures of the magnetic order that is given, and can change much with that order.", "The remaining notes are on the crystal's structure and ground state.", "Without a U, r²SCAN can turn an insulating oxide or halide with moments into a metal.", "r²SCAN can give a metal moments that are too large, or that the real one lacks, and can choose the wrong order."], "caution": "Some of these results are doubtful; see the notes after them.", "structure": {"cell": {"a": 4.417, "c": 23.106}, "sites": [["Cs", "4e", 0, 0, 0.1828], ["Rb", "2a", 0, 0, 0], ["Ag", "4e", 0, 0, 0.4076], ["F", "2b", 0, 0, 0.5], ["F", "4e", 0, 0, 0.3128], ["F", "8g", 0, 0.5, 0.0893]], "relaxed_in": "r²SCAN", "starting_structure": "a calculated one from the Alexandria database"}, "values": {"plasma_frequency_eV": 2.2, "rms_fermi_velocity_1e5_m_per_s": 4.06, "resistivity_times_mean_free_path_1e-16_ohm_m2": 41.7, "lowest_plasma_frequency_eV": 0.06, "highest_plasma_frequency_eV": 2.69, "resistivity_times_mean_free_path_along_best_axis_1e-16_ohm_m2": 27.8, "resistivity_times_mean_free_path_along_worst_axis_1e-16_ohm_m2": null}, "ground_state": {"method": "r²SCAN", "program": "dft", "energy_above_hull_meV_per_atom": 8, "magnetic_order": "antiferromagnetic", "kind_of_order_is_decided_in_this_method": false}, "notes_on_the_results": {"notes": ["The plasma frequency is 2.69 eV in the ab plane and 0.06 along c, with a root mean square of 2.20. On their own k-mesh, these sums have 0.21 states per eV and atom at the Fermi level.", "The resistivity times λ is 27.8 × 10⁻¹⁶ Ω m² in the ab plane and 53000 along c, with a harmonic mean of 41.7. A product of over 999 isn't given as a value, since it is only rough, and the k-mesh's noise can make it far too low.", "A plasma frequency under 0.2 eV may be mostly the k-mesh's noise.", "The remaining notes are on the crystal's structure and ground state.", "The magnetic order is undecided, since the lowest states are too close to rank with confidence."]}, "run_times": {"this_property": ["r²SCAN single point with band energies, 5 runs (12 atoms, 576 k-points, spin-polarised): from 37 s (bands at 45 k-points) to 69 s (bands at 320 k-points) on 16 vCPUs (Intel Xeon), summing to 4.7 min.", "BoltzTraP2, band interpolation and Boltzmann transport, 3 runs (12 atoms, 6 bands): from 3 s (45 irreducible k-points) to 3 s (244 irreducible k-points) on 4 vCPUs (Intel Xeon), summing to 9 s.", "Together these used 75 vCPU-minutes."]}}